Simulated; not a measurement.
{"formula": "Ca2CdAs2", "space_group": "Cmc2_1", "property": "spontaneous polarisation and its reversal", "method": {"name": "r²SCAN+rVV10, by the Berry phase along a path from a relaxed non-polar structure, at 0 K", "program": "The DFT code, with our own scripts for that structure, the path, the branch and the barrier", "known_error": "In our tests on 22 ferroelectric phases, the polarisation at 0 K was typically 28% from the one measured at finite temperature and usually too high, by half or more in all five with barriers under 5 meV per atom. At worst it was 6.6 times the measured one in SrBi₂Ta₂O₉ and 3.5 times in Sn₂P₂S₆, or 1.9 and 2.3 times other published values, which we took up only after seeing those misses. No measurement tests the barrier or the field."}, "notes": ["The polarisation is the change from the reference, a non-polar structure halfway to the reversed crystal, on the one branch that the Berry phase follows over 6 points of a path from there to the crystal, which are interpolated and not relaxed. It is the charge that this route carries, and one that moves other atoms, or turns whole molecules, can give another size or the opposite sign.", "The reference was relaxed with its symmetry held, and is given with its own axes, origin and order of sites.", "The shifts of the crystal's sites run from the reference to the crystal, and are measured from the mean of the As atoms.", "The reference is the top of the path. Another route could be easier.", "The ideal field comes from the path's steepest slope of the energy against the polarisation, with the whole crystal turning over at once. Real crystals switch at far lower fields, by moving the walls between domains, if they don't break down first.", "Of three far references that were found, DFT was given only the two that a learned potential, PET-OMat, chose after relaxing each itself. No value here is the potential's.", "References were sought only in the crystal's primitive cell. An antipolar order that needs a larger cell wasn't tried, and could lie far lower, even below the crystal.", "The remaining notes are on the crystal's structure and ground state.", "The gap in r²SCAN+rVV10 is typically 20 to 30% too narrow, by our tests."], "caution": "Some of these results are doubtful; see the notes after them.", "values": {"spontaneous_polarisation_μC_per_cm2": 14.8, "switching_barrier_upper_bound_meV_per_atom": 69.9, "polar_well_depth_upper_bound_meV_per_atom": 69.9, "ideal_switching_field_upper_bound_MV_per_cm": 53.1, "its_components_along_the_axes_μC_per_cm2": {"c": -14.8}, "quanta_between_branches_μC_per_cm2": {"c": 45.5}, "shifts_along_the_polarisation_Å": {"Ca1": 0.21, "Ca2": -0.46, "Cd": 0.82, "As1": 0.06, "As2": -0.06}, "reference_band_gap_eV": 0.54, "reference_energy_above_the_crystal_meV_per_atom": 69.9, "reference_structure": {"space_group": "Cmcm", "cell": {"a": 4.415, "b": 16.499, "c": 6.759}, "sites": [["Ca", "4a", 0, 0, 0], ["Ca", "4c", 0, 0.1974, 0.25], ["Cd", "4c", 0, 0.4027, 0.25], ["As", "4c", 0, 0.5675, 0.25], ["As", "4c", 0, 0.8203, 0.25]]}}, "structure": {"cell": {"a": 4.298, "b": 16.37, "c": 7.125}, "sites": [["Ca", "4a", 0, 0.0327, 0], ["Ca", "4a", 0, 0.2001, 0.3433], ["Cd", "4a", 0, 0.4015, 0.1643], ["As", "4a", 0, 0.1807, 0.7708], ["As", "4a", 0, 0.4356, 0.7879]], "relaxed_in": "r²SCAN+rVV10", "starting_structure": "a measured one from the Crystallography Open Database"}, "ground_state": {"method": "r²SCAN+rVV10", "program": "dft", "energy_above_hull_meV_per_atom": 0, "magnetic_order": "none"}, "notes_on_the_results": {"notes": ["The path has a gap at every point that was calculated.", "The search went on to far references, which take a large shear, or a shift of over 1.2 Å for some atom or 0.56 Å as a root mean square. Their paths' values are printed only for comparison, since a real crystal may well not switch by so long a route.", "A far one, in space group P2_1/c, lies 174 meV per atom above the crystal. Its unrelaxed path's barrier is 205 meV per atom, and it carries 14.8 μC/cm².", "A far one, in space group P2_1/c, lies 197 meV per atom above the crystal. Its unrelaxed path's barrier is 265 meV per atom, and it carries 76.3 μC/cm²."]}, "run_times": {"this_property": ["r²SCAN+rVV10 relaxation (10 atoms, 48 k-points, 6 steps): 25 s on 4 vCPUs (AMD EPYC).", "r²SCAN+rVV10 relaxation, 5 runs (10 atoms): from 6 s (36 k-points, 2 steps) to 15 s (40 k-points, 9 steps) on 16 vCPUs (AMD EPYC), summing to 48 s.", "r²SCAN+rVV10 single point, 2 runs (10 atoms): 21 s (162 k-points) and 32 s (144 k-points) on 4 vCPUs (AMD EPYC).", "r²SCAN+rVV10 single point (10 atoms, 144 k-points): 12 s on 16 vCPUs (AMD EPYC).", "r²SCAN+rVV10 single point with band energies, 4 runs (10 atoms): from 12 s (36 k-points, bands at 100 k-points) to 14 s (90 k-points, bands at 174 k-points) on 16 vCPUs (AMD EPYC), summing to 54 s.", "r²SCAN+rVV10 single point with band energies, 6 runs (10 atoms): from 12 s (36 k-points, bands at 10 k-points) to 25 s (90 k-points, bands at 14 k-points) on 4 vCPUs (AMD EPYC), summing to 1.7 min.", "r²SCAN+rVV10 single point with Berry-phase polarisation, 7 runs (10 atoms): from 25 s (245 k-points) to 30 s (196 k-points) on 4 vCPUs (AMD EPYC), summing to 3.3 min.", "r²SCAN+rVV10 single point with Berry-phase polarisation, 20 runs (10 atoms): from 12 s (245 k-points) to 19 s (196 k-points) on 16 vCPUs (AMD EPYC), summing to 5.3 min.", "The learned potential PET-OMat, screening of polarisation-switching paths (10 atoms, 3 paths): 17 s on 4 vCPUs (AMD EPYC).", "Together these used 2.4 vCPU-hours."]}}